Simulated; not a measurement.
{"formula": "Ba2YMoO6", "space_group": "I4/mmm", "property": "refractive index and optical absorption", "method": {"name": "r²SCAN+U by independent particles, moved to HSE06's gap, without excitons, local fields, phonons or spin–orbit coupling", "program": "dft", "known_error": "We have no test on magnets, and in our tests on 54 other crystals with direct gaps over 1.2 eV, it missed the refractive index measured below the gap by 3% on average."}, "notes": ["In a magnet one shift for all transitions is crude, and those within an ion's own shell, which colour many such crystals, are missing.", "The onsets share the error of HSE06's gap. In our one test on a magnet of a 4d or 5d metal HSE06's gap was about 2 eV wider than the measured one, and in 44 magnetic insulators of 3d metals it missed by 0.7 eV on average.", "The remaining notes are on the crystal's structure and ground state.", "The gap in r²SCAN+U may be too narrow, but a U on Mo or W can also open a gap in a crystal that is really a metal.", "r²SCAN+U can choose the wrong magnetic order, or give one to a crystal that really has none.", "A U can give moments to a compound with one d electron that really has none, as it does the metal SrVO₃, and VO₂, whose ions really pair.", "With a U, an order of the d orbitals can distort a crystal far more than it really does."], "caution": "Some of these results are doubtful; see the notes after them.", "structure": {"cell": {"a": 5.993, "c": 8.303}, "sites": [["Ba", "4d", 0, 0.5, 0.25], ["Y", "2a", 0, 0, 0], ["Mo", "2b", 0, 0, 0.5], ["O", "4e", 0, 0, 0.2701], ["O", "8h", 0.2623, 0.2623, 0]], "relaxed_in": "r²SCAN+U (U = 2.7 eV on Mo)", "starting_structure": "a calculated one from the Materials Cloud three-dimensional crystals database, as copied in the data set Massive Atomic Diversity"}, "values": {"refractive_index_at_long_wavelengths": 2.18, "electronic_permittivity": 4.75, "refractive_index_at_589_nm": 2.27, "refractive_index_at_589_nm_by_polarisation": {"across c": 2.25, "along c": 2.31}, "birefringence_at_long_wavelengths": 0.065, "birefringence_at_589_nm": 0.066, "abbe_number": null, "onset_of_direct_absorption_at_1_per_μm_eV": 2.86, "onset_above_band_gap_eV": 1.67, "onset_of_direct_absorption_at_10_per_μm_eV": 3.17, "direct_absorption_at_589_nm_per_μm": 0.07, "efficiency_of_an_ideal_solar_cell_0.5_μm_thick_by_direct_absorption_percent": 4.2}, "ground_state": {"method": "r²SCAN+U", "program": "dft", "energy_above_hull_meV_per_atom": 0, "magnetic_order": "antiferromagnetic"}, "notes_on_the_results": {"notes": ["Every transition is moved up by 0.34 eV, which makes the least direct gap 1.22 eV, as in HSE06. The band gap in HSE06 is 1.19 eV, and without phonons nothing is absorbed between the two.", "The transition across r²SCAN+U's least direct gap is forbidden or nearly so: its Kane energy 2|p|²/m is under 0.01 eV. The first transition at that point whose mean Kane energy is 1 eV or more lies 3.00 eV higher.", "Direct absorption that is under 1 per μm, but can still matter in a thick piece, begins at the least direct gap of 1.22 eV.", "Some polarisation reaches 1 per μm at 2.84 eV, and at 3.23 eV all of them do, a spread of 0.39 eV. By axis, it is first reached at 2.85 eV across c and 3.23 eV along c.", "Up to 8 eV, the mean ε₂, smoothed, has peaks of 1.2 at 3.2 eV, 4.0 at 5.1 eV and 8.0 at 7.7 eV.", "Light of 589 nm lies above the direct gap, so the index there is the real part of a complex one, which we haven't tested and which can change fast with the wavelength. The mean index rises by 0.0907 from 656 to 486 nm, for an Abbe number of 14.0, which doesn't count, since the crystal absorbs at or near those wavelengths.", "Sunlight (AM1.5G) offers 40.5 mA/cm² above the band gap of 1.19 eV, of which a film 500 nm thick on a mirror, with no reflection at its front, absorbs 5.4. With only the radiative loss of a perfect absorber with that gap, a film's efficiency would be 4.2%.", "The order of its spins splits polarisations that the given structure makes alike, so the spread of the onsets is unsure, and the birefringence may owe something to that order.", "HSE06 can hold up moments and open a false gap in a compound of a 4d or 5d metal that is really a metal, as many ruthenates and molybdates are.", "The remaining notes are on the crystal's structure and ground state.", "The crystal's relaxation began in space group Fm-3m with 10 atoms in the primitive cell, and didn't keep that symmetry.", "Against the structure on which the magnetic orders were first compared, the lowest one's relaxation strains the crystal by up to 1.4% and shifts atoms by up to 0.05 Å."]}, "run_times": {"this_property": ["HSE06 single point with band energies, 2 runs (40 atoms, 12 k-points, bands at 3 k-points, spin-polarised): 7.5 to 9.7 min each on 32 vCPUs.", "PBEsol+U single point, 2 runs (40 atoms, 6 k-points, spin-polarised): 57 to 80 s each on 4 vCPUs (Intel Xeon).", "PBEsol+U search for the lowest filling of the orbitals (40 atoms, 6 k-points, spin-polarised, light settings): 5.9 min on 4 vCPUs (Intel Xeon).", "r²SCAN+U single point with independent-particle optics (40 atoms, 128 k-points, 205 empty bands, spin-polarised): 2.5 h on 32 vCPUs (Intel Xeon).", "r²SCAN+U single point with independent-particle optics (40 atoms, 128 k-points, 1 k-point for the optics, 132 empty bands, spin-polarised): 14 min on 16 vCPUs (AMD EPYC).", "Together these used 92 vCPU-hours."]}}